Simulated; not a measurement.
{"formula": "CsRb2CrCl6", "space_group": "P2_1/c", "property": "magnetic ground state among collinear orders", "method": {"name": "r²SCAN+U+rVV10 (U = 1 eV on Cr)", "program": "dft", "known_error": "On oxides and halides with a U in our tests, it told rightly whether a magnet has a net moment or is an antiferromagnet in 158 of 184, missed measured ordered moments by 0.3 μB on average, and gave an order to 10 of 11 that really have none. Its competing phases and elements may have used any of our builds. Put on one zero, their energies agreed within 0.13 meV per atom in nine of ten, but about one magnetic run in fifty ended in another state."}, "notes": ["The moments are spins alone, and a site's is that within a sphere whose radius is about 0.4 of its atom's shortest bond.", "This is the lowest state found from 12 collinear starts.", "In our tests on five chlorides and bromides, the gap in r²SCAN with a U was up to 1.5 eV too narrow."], "caution": "Some of these results are doubtful; see the notes after them.", "values": {"magnetic_order": "ferromagnetic", "kind_of_order_is_decided_in_this_method": false, "net_moment_μB_per_formula_unit": 3.0, "magnetisation_T": 0.11, "site_moments_μB": {"Cr": 2.75}}, "structure": {"cell": {"a": 7.378, "b": 8.065, "c": 13.129, "beta": 126.83}, "sites": [["Cs", "2a", 0, 0, 0], ["Rb", "4e", 0.2778, 0.0741, 0.7461], ["Cr", "2d", 0.5, 0, 0.5], ["Cl", "4e", 0.1703, 0.0608, 0.2949], ["Cl", "4e", 0.2794, 0.6541, 0.0429], ["Cl", "4e", 0.4412, 0.246, 0.5779]], "relaxed_in": "r²SCAN+U+rVV10 (U = 1 eV on Cr)", "starting_structure": "a calculated one from the Alexandria database"}, "ground_state": {"method": "r²SCAN+U+rVV10", "program": "dft", "energy_above_hull_meV_per_atom": 45}, "notes_on_the_results": {"notes": ["The magnetic order is undecided, since the lowest states are too close to rank with confidence. One of them has opposed spins and no net moment, and the values are for another. The spins lie 7.4 Å or more apart and hardly couple, so they would be paramagnetic at all but the lowest temperatures."]}}